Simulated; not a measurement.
{"formula": "C13H15FO2", "space_group": "P-1", "property": "electric field gradients and quadrupole couplings", "method": {"name": "r²SCAN+rVV10", "program": "dft", "known_error": "In our tests on 74 crystals, 83 quadrupole couplings of various elements lay typically 10% from the measured ones, and within 25% four times in five, though small ones can be far off."}, "notes": ["The gradients are for atoms at rest. Vzz is the tensor's principal value of largest size. A coupling is the size of eQVzz/h, for the isotope's tabulated quadrupole moment Q (Stone, IAEA, INDC(NDS)-0833, 2021). A site's number counts its element's sites in the structure's order.", "Our tests had no ²H. Where water or a CH₃, NH₃ or NH₄ group turns, a measured coupling is an average, and can be far smaller.", "The remaining notes are on the crystal's structure and ground state.", "In a crystal of molecules, the gap in r²SCAN+rVV10 was typically 35 to 45% narrower than by G₀W₀ in our tests."], "caution": "Some of these results are doubtful; see the notes after them.", "structure": {"cell": {"a": 7.396, "b": 7.805, "c": 9.976, "alpha": 108.73, "beta": 93.46, "gamma": 105.71}, "sites": [["C", "2i", 0.0122, 0.1795, 0.2627], ["C", "2i", -0.0044, 0.7127, 0.2134], ["C", "2i", 0.0291, 0.1955, 0.4186], ["C", "2i", 0.0807, 0.7549, 0.9899], ["C", "2i", 0.113, 0.2851, 0.0613], ["C", "2i", 0.126, 0.7508, 0.1257], ["C", "2i", 0.1568, 0.7477, 0.7504], ["C", "2i", 0.1772, 0.2875, 0.2092], ["C", "2i", 0.1955, 0.3259, 0.8386], ["C", "2i", 0.248, 0.325, 0.9744], ["C", "2i", 0.2385, 0.8021, 0.9061], ["C", "2i", 0.2846, 0.8227, 0.6553], ["C", "2i", 0.4989, 0.7488, 0.4983], ["H", "2i", 0.0306, 0.971, 0.8041], ["H", "2i", 0.0456, 0.7185, 0.3195], ["H", "2i", 0.0994, 0.1023, 0.4457], ["H", "2i", 0.1007, 0.3434, 0.4892], ["H", "2i", 0.1076, 0.5923, 0.7], ["H", "2i", 0.2323, 0.4355, 0.2834], ["H", "2i", 0.2964, 0.2288, 0.2058], ["H", "2i", 0.3026, 0.3545, 0.7723], ["H", "2i", 0.3142, 0.9553, 0.9512], ["H", "2i", 0.3424, 0.7297, 0.9186], ["H", "2i", 0.3972, 0.3548, 1.0143], ["H", "2i", 0.3999, 0.9548, 0.7134], ["H", "2i", 0.3946, 0.1174, 0.4347], ["H", "2i", 0.4298, 0.7722, 0.4085], ["H", "2i", 0.4325, 0.3607, 0.5421], ["O", "2i", 0.1659, 0.8656, 0.5602], ["O", "2i", 0.3635, 0.6828, 0.5803], ["F", "2i", 0.3131, 0.7892, 0.1755]], "relaxed_in": "r²SCAN+rVV10", "starting_structure": "a measured one from the Crystallography Open Database"}, "values": {"sites": {"C1": {"Vzz_1e21_V_per_m2": -0.65, "asymmetry": 0.33}, "C2": {"Vzz_1e21_V_per_m2": 2.22, "asymmetry": 0.2}, "C3": {"Vzz_1e21_V_per_m2": 4.05, "asymmetry": 0.17}, "C4": {"Vzz_1e21_V_per_m2": 2.0, "asymmetry": 0.32}, "C5": {"Vzz_1e21_V_per_m2": 2.7, "asymmetry": 0.29}, "C6": {"Vzz_1e21_V_per_m2": -4.45, "asymmetry": 0.97}, "C7": {"Vzz_1e21_V_per_m2": 0.34, "asymmetry": 0.9}, "C8": {"Vzz_1e21_V_per_m2": 0.63, "asymmetry": 0.77}, "C9": {"Vzz_1e21_V_per_m2": 2.76, "asymmetry": 0.16}, "C10": {"Vzz_1e21_V_per_m2": 2.29, "asymmetry": 0.24}, "C11": {"Vzz_1e21_V_per_m2": 0.72, "asymmetry": 0.82}, "C12": {"Vzz_1e21_V_per_m2": -3.71, "asymmetry": 0.72}, "C13": {"Vzz_1e21_V_per_m2": 4.09, "asymmetry": 0.06}, "H1": {"Vzz_1e21_V_per_m2": 2.67, "asymmetry": 0.01, "isotope": "2H", "quadrupole_coupling_size_MHz": 0.185, "highest_NQR_line_MHz": 0.139}, "H2": {"Vzz_1e21_V_per_m2": 2.81, "asymmetry": 0.07, "isotope": "2H", "quadrupole_coupling_size_MHz": 0.195, "highest_NQR_line_MHz": 0.149}, "H3": {"Vzz_1e21_V_per_m2": 2.69, "asymmetry": 0.07, "isotope": "2H", "quadrupole_coupling_size_MHz": 0.186, "highest_NQR_line_MHz": 0.143}, "H4": {"Vzz_1e21_V_per_m2": 2.56, "asymmetry": 0.06, "isotope": "2H", "quadrupole_coupling_size_MHz": 0.177, "highest_NQR_line_MHz": 0.135}, "H5": {"Vzz_1e21_V_per_m2": 2.66, "asymmetry": 0.01, "isotope": "2H", "quadrupole_coupling_size_MHz": 0.184, "highest_NQR_line_MHz": 0.138}, "H6": {"Vzz_1e21_V_per_m2": 2.68, "asymmetry": 0.02, "isotope": "2H", "quadrupole_coupling_size_MHz": 0.185, "highest_NQR_line_MHz": 0.139}, "H7": {"Vzz_1e21_V_per_m2": 2.72, "asymmetry": 0.04, "isotope": "2H", "quadrupole_coupling_size_MHz": 0.188, "highest_NQR_line_MHz": 0.143}, "H8": {"Vzz_1e21_V_per_m2": 2.89, "asymmetry": 0.06, "isotope": "2H", "quadrupole_coupling_size_MHz": 0.2, "highest_NQR_line_MHz": 0.153}, "H9": {"Vzz_1e21_V_per_m2": 2.68, "asymmetry": 0.03, "isotope": "2H", "quadrupole_coupling_size_MHz": 0.185, "highest_NQR_line_MHz": 0.14}, "H10": {"Vzz_1e21_V_per_m2": 2.77, "asymmetry": 0.02, "isotope": "2H", "quadrupole_coupling_size_MHz": 0.191, "highest_NQR_line_MHz": 0.145}, "H11": {"Vzz_1e21_V_per_m2": 2.89, "asymmetry": 0.07, "isotope": "2H", "quadrupole_coupling_size_MHz": 0.199, "highest_NQR_line_MHz": 0.153}, "H12": {"Vzz_1e21_V_per_m2": 2.53, "asymmetry": 0.03, "isotope": "2H", "quadrupole_coupling_size_MHz": 0.175, "highest_NQR_line_MHz": 0.132}, "H13": {"Vzz_1e21_V_per_m2": 2.67, "asymmetry": 0.08, "isotope": "2H", "quadrupole_coupling_size_MHz": 0.184, "highest_NQR_line_MHz": 0.142}, "H14": {"Vzz_1e21_V_per_m2": 2.68, "asymmetry": 0.07, "isotope": "2H", "quadrupole_coupling_size_MHz": 0.185, "highest_NQR_line_MHz": 0.142}, "H15": {"Vzz_1e21_V_per_m2": 2.72, "asymmetry": 0.09, "isotope": "2H", "quadrupole_coupling_size_MHz": 0.188, "highest_NQR_line_MHz": 0.145}, "O1": {"Vzz_1e21_V_per_m2": 17.8, "asymmetry": 0.98, "isotope": "17O", "quadrupole_coupling_size_MHz": 11.0, "highest_NQR_line_MHz": 2.92}, "O2": {"Vzz_1e21_V_per_m2": -17.5, "asymmetry": 0.97, "isotope": "17O", "quadrupole_coupling_size_MHz": 10.8, "highest_NQR_line_MHz": 2.88}, "F": {"Vzz_1e21_V_per_m2": 26.9, "asymmetry": 0.17}}}, "ground_state": {"method": "r²SCAN+rVV10", "program": "dft", "energy_above_hull_meV_per_atom": 184, "magnetic_order": "none"}, "notes_on_the_results": {"notes": ["By Löwdin's projections, O1's p orbital along the axis of Vzz holds 1.25 electrons, and the two across it 1.75 each on average; O2's p orbital along the axis of Vzz holds 1.87 electrons, and the two across it 1.44 each on average. These counts move charge from anions to cations, so they compare only between sites with like neighbours, and to about 0.03 electron. In our tests such counts followed large changes of a gradient, but not always those of about 10%.", "Where the asymmetry is near 1, Vzz's sign and axis say little.", "The remaining notes are on the crystal's structure and ground state.", "Its volume ends 8% smaller than in the measured structure from which it began. The calculation leaves out thermal and zero-point expansion."]}, "run_times": {"this_property": ["r²SCAN+rVV10 single point with electric field gradients (62 atoms, 80 k-points): 22 s on 16 vCPUs (AMD EPYC).", "r²SCAN+rVV10 single point (62 atoms, 80 k-points): 35 s on 16 vCPUs (AMD EPYC).", "Together these used 15 vCPU-minutes."]}}